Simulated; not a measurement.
{"formula": "La6NiBi2", "space_group": "P-62m", "property": "plasma frequency and Fermi velocity", "method": {"name": "r²SCAN+rVV10", "program": "The DFT code and BoltzTraP2 26.3.1", "known_error": "In our tests on 28 metals, its plasma frequencies missed the measured ones by 13% in the median and were mostly too high, most of all in the magnets Fe and FeSn, at 1.7 and 2.6 times the measured."}, "notes": ["BoltzTraP2 interpolated the bands from 335 irreducible k-points. The sums over the Fermi surface are at 300 K, without spin–orbit coupling. The plasma frequency is Drude's, unscreened. All electrons are taken to have one mean free path λ, which isn't calculated. Correlations that make electrons heavier are left out.", "These are the figures of the magnetic order that is given, and can change much with that order.", "The remaining notes are on the crystal's structure and ground state.", "r²SCAN+rVV10 can give a metal moments that are too large, or that the real one lacks, and can choose the wrong order."], "caution": "The crystal's structure or ground state is in some doubt; see the notes after the results.", "structure": {"cell": {"a": 8.818, "c": 4.243}, "sites": [["La", "3f", 0.4129, 0, 0], ["La", "3g", 0.7688, 0, 0.5], ["Ni", "1a", 0, 0, 0], ["Bi", "2d", "1/3", "2/3", 0.5]], "relaxed_in": "r²SCAN+rVV10", "starting_structure": "a calculated one from the Alexandria database"}, "values": {"plasma_frequency_eV": 1.57, "rms_fermi_velocity_1e5_m_per_s": 2.07, "resistivity_times_mean_free_path_1e-16_ohm_m2": 44.9, "lowest_plasma_frequency_eV": 1.39, "highest_plasma_frequency_eV": 1.88, "resistivity_times_mean_free_path_along_best_axis_1e-16_ohm_m2": 33.8, "resistivity_times_mean_free_path_along_worst_axis_1e-16_ohm_m2": 53.7, "spin_polarisation_of_current_percent": -8}, "ground_state": {"method": "r²SCAN+rVV10", "program": "dft", "energy_above_hull_meV_per_atom": 40, "magnetic_order": "ferrimagnetic", "kind_of_order_is_decided_in_this_method": false}, "notes_on_the_results": {"notes": ["The plasma frequency is 1.39 eV in the ab plane and 1.88 along c, with a root mean square of 1.57.", "The resistivity times λ is 53.7 × 10⁻¹⁶ Ω m² in the ab plane and 33.8 along c, with a harmonic mean of 44.9.", "The mean plasma frequency is 1.07 eV for the majority spin and 1.15 eV for the minority spin, which add in squares. In these sums the two spins have 0.29 and 0.40 states per eV and atom, with root-mean-square velocities of 2.17 and 2.00 × 10⁵ m/s. With one relaxation time, the current's spin polarisation is 8%, in favour of the minority spin.", "The remaining notes are on the crystal's structure and ground state.", "The magnetic order is undecided, since the lowest states are too close to rank with confidence.", "In its magnetic order, a distortion strains the crystal by up to 0.4% and shifts atoms by up to 0.04 Å, which is averaged out in the structure that is given."]}, "run_times": {"this_property": ["r²SCAN+rVV10 single point with band energies, 5 runs (9 atoms, 360 k-points, spin-polarised): from 86 s (bands at 56 k-points) to 2.5 min (bands at 320 k-points) on 16 vCPUs (AMD EPYC), summing to 10 min.", "BoltzTraP2, band interpolation and Boltzmann transport, 3 runs (9 atoms): from 6 s (14 bands, 56 irreducible k-points) to 6 s (15 bands, 335 irreducible k-points) on 4 vCPUs (AMD EPYC), summing to 18 s.", "Together these used 2.7 vCPU-hours."]}}